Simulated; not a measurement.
{"formula": "La3Ge2S8I", "space_group": "C2/c", "property": "Bader charges", "method": {"name": "r²SCAN+rVV10, with Bader's analysis of the density", "program": "our DFT code", "known_error": "In our tests on over 100 crystals, our DFT code's and VASP's mean charges of an element differed by 0.01 e in the median, and by about 0.3 e at most, in perchlorates, where our DFT code's match a calculation with all the electrons."}, "notes": ["Sites are numbered by element in the order of the structure's list, and are given only where an element's atoms differ by 0.05 e or more.", "A Bader charge is not an oxidation state: in a salt it's usually smaller, and in an alloy it also counts how the atoms share the space.", "Our own script averages the atoms' charges, and gives any maximum of the density on a bond between two like atoms of a non-metal or metalloid to those atoms.", "The values leave out spin–orbit coupling.", "The remaining notes are on the crystal's structure and ground state.", "The gap in r²SCAN+rVV10 is typically 20 to 30% too narrow, by our tests."], "values": {"mean_charges_e": {"La": 1.97, "Ge": 1.43, "S": -1.02, "I": -0.6}, "charges_of_unlike_sites_e": {"S1": -0.99, "S2": -1.02, "S3": -1.05, "S4": -1.03}, "mean_basin_volumes_Å3": {"La": 21.0, "Ge": 11.9, "S": 27.3, "I": 45.9}}, "structure": {"cell": {"a": 16.152, "b": 7.985, "c": 11.029, "beta": 98.27}, "sites": [["La", "4e", 0, 0.1018, 0.25], ["La", "8f", 0.1973, 0.3787, 0.6793], ["Ge", "8f", 0.1589, 0.0385, 0.0274], ["S", "8f", 0.0653, 0.1589, 0.5401], ["S", "8f", 0.1446, 0.2501, 0.1493], ["S", "8f", 0.1489, 0.0997, 0.8316], ["S", "8f", 0.2155, 0.4296, 0.4136], ["I", "4e", 0, 0.5184, 0.25]], "relaxed_in": "r²SCAN+rVV10", "starting_structure": "a calculated one from the Open Quantum Materials Database"}, "ground_state": {"method": "r²SCAN+rVV10", "program": "our DFT code", "energy_above_hull_meV_per_atom": 0, "magnetic_order": "none"}, "run_times": {"this_property": ["Our DFT code, r²SCAN+rVV10 single point with Bader charges (28 atoms, 64 k-points): 38 s on 16 vCPUs (Intel Xeon)."]}}